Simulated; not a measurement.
{"formula": "NaLaCd2O4", "space_group": "I4/mmm", "property": "relaxed structure and formation energy", "method": {"name": "r²SCAN", "program": "dft", "known_error": "On oxides and halides in our tests, it missed measured formation enthalpies by 0.07 eV per atom and volumes by 1% on average. Its competing phases and elements may have used any of our builds. Put on one zero, their energies agreed within 0.13 meV per atom in nine of ten, but about one magnetic run in fifty ended in another state."}, "notes": ["A learned potential took the relaxation's first steps, and DFT finished it. No distortion of lower symmetry was looked for, except any that an order of spins or orbitals brings, so the crystal may be unstable against one.", "The hull is built from a list of measured and predicted phases of these elements, in the same method. Most of those were relaxed by a learned potential and then loosely by DFT, which in a few left the potential's cell as it was.", "A label such as O1 counts that element's sites, in the structure's order.", "The formation energy is relative to bcc Na, double hcp La, hcp Cd and O₂ molecules.", "Our list of phases has no other structure of this formula, so none was compared.", "The gap of an oxide of Zn, Cd, In or tetravalent Sn in r²SCAN is often half the real one."], "values": {"formation_energy_eV_per_atom": -2.04, "energy_above_hull_meV_per_atom": 34, "cohesive_energy_eV_per_atom": 4.35, "band_gap_eV": 0.92, "gap_is_direct": false, "least_direct_gap_eV": 1.0, "density_g_per_cm3": 6.68, "volume_Å3_per_atom": 14.0, "magnetic_order": "none", "dimensions_of_bonding": 3, "is_polar": false, "nearest_neighbours_Å": {"Cd–O": 2.4, "La–O": 2.4, "Na–O": 2.4}, "neighbours": {"Na": "6 O (4 at 2.40 and 2 at 2.41 Å) [NaO₆ octahedron]", "La": "6 O (4 at 2.40 and 2 at 2.43 Å) [LaO₆ octahedron]", "Cd": "6 O (4 at 2.40 and 2 at 2.42 Å) [CdO₆ octahedron]", "O1": "2 Na at 2.40 Å, 2 La at 2.40 Å and 2 Cd at 2.42 Å", "O2": "4 Cd at 2.40 Å, 1 Na at 2.41 Å and 1 La at 2.43 Å"}, "shortest_distances_of_other_pairs_Å": {"Na–La": 3.4, "Cd–Cd": 3.4, "Na–Cd": 3.41, "La–Cd": 3.41}, "lowest_mixture_of_other_formulas": [{"formula": "CdO", "space_group": "Fm-3m", "share_of_atoms": 0.5, "formation_energy_eV_per_atom": -1.257, "structure_is_from": "the Materials Project"}, {"formula": "NaLaO2", "space_group": "I4_1/amd", "share_of_atoms": 0.5, "formation_energy_eV_per_atom": -2.89, "structure_is_from": "the Materials Project"}], "energy_above_that_mixture_meV_per_atom": 34}, "structure": {"cell": {"a": 4.807, "c": 9.693}, "sites": [["Na", "2a", 0, 0, 0], ["La", "2b", 0, 0, 0.5], ["Cd", "4d", 0, 0.5, 0.25], ["O", "4c", 0, 0.5, 0], ["O", "4e", 0, 0, 0.2489]], "relaxed_in": "r²SCAN", "before_relaxation": {"source": "a calculated one from the Alexandria database", "space_group": "I4/mmm", "cell": {"a": 4.851, "c": 9.859}, "sites": [["Na", "2a", 0, 0, 0], ["La", "2b", 0, 0, 0.5], ["Cd", "4d", 0, 0.5, 0.25], ["O", "4c", 0, 0.5, 0], ["O", "4e", 0, 0, 0.2522]]}}, "notes_on_the_results": {"notes": ["Through its 6 O, Na shares edges with 4 La and 8 Cd, and corners with 4 Na (Na–O–Na 180°) and 2 La. Through its 6 O, La shares edges with 4 Na and 8 Cd, and corners with 2 Na and 4 La (La–O–La 180°). Through its 6 O, Cd shares edges with 4 Na, 4 La and 4 Cd, and corners with 6 Cd (Cd–O–Cd 179 to 180°).", "No moments survive from a start with parallel spins.", "The band gap is indirect, from a point near k = (0.56, 0, 0) to Γ. The least direct gap lies at Γ. Here k is in the reciprocal axes of the conventional cell."]}, "run_times": {"relaxation_and_ground_state": ["The learned potential PET-MAD, first guess at the structure, which DFT may not use (8 atoms): 14 s on 4 vCPUs (AMD EPYC).", "r²SCAN single point, 3 runs (8 atoms): from 8 s (75 k-points, spin-polarised) to 19 s (8×8×8 k-mesh) on 4 vCPUs (Intel Xeon), summing to 41 s.", "r²SCAN relaxation (8 atoms, 144 k-points, 5 steps): 15 s on 4 vCPUs (Intel Xeon).", "r²SCAN single point with band energies, 2 runs (8 atoms, 200 k-points): 12 s (bands at 25 k-points) and 14 s (bands at 112 k-points) on 4 vCPUs (Intel Xeon).", "Together these used 6.4 vCPU-minutes."]}}